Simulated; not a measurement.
{"material": "MnSb on diamond(110)", "family": "contacts to diamond", "design": {"semiconductor": "diamond", "face": "(110)", "contact": "MnSb", "termination": null}, "name": "MnSb on diamond(110)", "semiconductor": "diamond", "semiconductor_face": "(110)", "contact": "MnSb", "contact_structure": "NiAs type", "contact_space_group": "P6_3/mmc", "spin": "parallel moments", "terminating_element": null, "segregated_element": null, "method": "Periodic cells of alternating semiconductor and contact, each with two interfaces and its own orientation of the contact, which takes the strain. The learned potential PET-MAD chose each cell's endings and arrangement. Our DFT code then relaxed all but the semiconductor's middle in r²SCAN (PAW, 480 eV). A barrier joins r²SCAN's Fermi level to the bulk's HSE06 band edges through the electrostatic potential in that middle, with spin–orbit coupling in the valence edge. It and the interface energy are means of the cell's two interfaces. The interface energy is against the bulk semiconductor and the strained contact, whose strain energy is the learned potential's, at the chemical potentials given, which are in the middle of any range that is left free, and against the pure element for any added atoms. That with no reservoir has each cell at the potentials that favour it least, of those that the two crystals allow. A relaxation has settled once its forces are under 0.12 eV/Å and the next step promises under 0.03 eV, or once they are under 0.35 eV/Å and two steps have gained under 0.03 eV.", "check_against_measurements": {"summary": "This method failed its comparison with measurements on such contacts. Against published hole barriers of 38 contacts on bare or terminated diamond, it was 0.62 eV off (root mean square), and 0.31 eV too high on average. The difference between two contacts or terminations was 0.66 eV off, which ties with the 0.67 eV of predicting none. Compounds and interface energies are unchecked. That comparison came before terminated faces were made to keep their order, and a rerun of most of those cases was no better. The calculated gap is 5.30 eV, against a measured 5.47 (as quoted by Baumann and Nemanich, Journal of Applied Physics 83, 2072, 1998). So these values are this method's, and aren't known to be a real contact's.", "properties": {}}, "notes": ["with one cell, the barrier is that of the arrangement found, and another search could give a different one", "manganese's chemical potential is against its body-centred cubic crystal with parallel spins, and not the real α-Mn", "every interface is clean and at 0 K; the search lets the outer 3 to 4 Å of each crystal mix, which for a reactive metal can take up most or all of the contact, as that may be only 11 Å thick", "the search is short and can miss the lowest arrangement, and the barriers have no image lowering or band bending", "the k-mesh is shifted to leave out the zone's centre, so states at a band's very edge aren't sampled; a negative barrier means that the Fermi level lies in the band, and its size is rough", "VASP supplied the band edges' small steps from the k-mesh to the true extrema, and the spin–orbit shift", "the learned potential has no spin; in r²SCAN the moments were set parallel and no other order was tried, though the real crystal may be antiferromagnetic or nonmagnetic"], "caution": "Some of these results are doubtful; see the notes after them.", "electron_barrier_eV": 4.06, "hole_barrier_eV": 1.23, "hse06_band_gap_eV": 5.3, "interface_energy_J_per_m2": 4.3, "interface_energy_with_no_reservoir_J_per_m2": 4.76, "values_are": "means over the cells", "cells_without_a_result": 0, "barrier_standard_error_eV": 0.14, "barrier_standard_error_is": "from the 0.14 eV by which such a contact's cells usually scatter", "chemical_potentials_against_the_elements_eV": {"C": 0.0, "Mn": -0.36, "Sb": -0.36}, "cells": [{"contact_face": "(0001)", "contact_strains_percent": [6.3, -5.6], "area_angstrom2": 44.8, "formula": "C130Mn19Sb12", "electron_barrier_eV": 4.06, "hole_barrier_eV": 1.23, "interface_energy_J_per_m2": 4.3, "k_mesh": [6, 4, 1], "largest_force_eV_per_angstrom": 0.803, "relaxation_settled": false, "thickest_mixed_layer_angstrom": 0.0, "contact_atoms": 31, "contact_atoms_over_3.6_angstrom_from_the_semiconductors": 15, "structure_from_the_learned_potential": {"lattice_angstrom": [[2.518, 3.561, 0.0], [-7.553, 7.121, 0.0], [-3.467, 1.812, 27.762]], "species": ["Mn", "Mn", "Mn", "Sb", "Sb", "Sb", "Mn", "Mn", "Mn", "Mn", "Mn", "C", "C", "C", "C", "C", "C", "C", "C", "C", "C", "C", "C", "C", "C", "C", "C", "C", "C", "C", "C", "C", "C", "C", "C", "C", "C", "C", "C", "C", "C", "C", "C", "C", "C", "C", "C", "C", "C", "C", "C", "C", "C", "C", "C", "C", "C", "C", "C", "C", "C", "C", "C", "C", "C", "C", "C", "C", "C", "C", "C", "C", "C", "C", "C", "C", "C", "C", "C", "C", "C", "C", "C", "C", "C", "C", "C", "C", "C", "C", "C", "C", "C", "C", "C", "C", "C", "C", "C", "C", "C", "C", "C", "C", "C", "C", "C", "C", "C", "C", "C", "C", "C", "C", "C", "C", "C", "C", "C", "C", "C", "C", "C", "C", "C", "C", "C", "C", "C", "C", "C", "C", "C", "C", "C", "C", "C", "C", "C", "C", "C", "Mn", "Mn", "Mn", "Mn", "Mn", "Sb", "Sb", "Sb", "Mn", "Mn", "Mn", "Sb", "Sb", "Sb", "Mn", "Mn", "Mn", "Sb", "Sb", "Sb"], "cartesian_positions_angstrom": [[-1.536, 4.77, -10.901], [-3.062, 8.609, -10.975], [0.384, 1.277, -10.82], [-3.696, 3.555, -9.922], [0.504, 3.755, -9.805], [-4.968, 7.315, -9.641], [-4.899, 9.855, -8.996], [-2.563, 5.401, -8.532], [-5.154, 5.126, -8.49], [0.129, 1.282, -8.444], [-1.49, 3.681, -8.282], [-5.02, 9.767, -6.949], [1.241, 1.858, -6.915], [-2.488, 2.625, -6.929], [-1.254, 5.35, -6.92], [-1.219, 1.816, -6.894], [-3.751, 8.935, -6.865], [-0.034, 2.676, -6.858], [-3.789, 5.356, -6.854], [-2.523, 6.188, -6.826], [-5.037, 6.153, -6.807], [0.012, 0.018, -5.699], [-5.042, 7.154, -5.694], [-6.298, 8.028, -5.686], [1.268, 4.434, -5.673], [-3.785, 7.993, -5.669], [-2.514, 3.54, -5.666], [-2.525, 7.125, -5.661], [-3.773, 4.409, -5.659], [-1.265, 4.439, -5.66], [-0.001, 3.592, -5.659], [-5.028, 9.794, -4.421], [1.265, 1.788, -4.412], [-3.782, 8.893, -4.412], [-5.047, 6.226, -4.408], [-3.781, 5.338, -4.408], [-1.248, 1.778, -4.405], [-1.264, 5.334, -4.409], [0.007, 2.671, -4.402], [-2.516, 2.657, -4.408], [-2.519, 6.221, -4.391], [-5.036, 7.121, -3.147], [-3.777, 8.011, -3.147], [-2.518, 3.561, -3.147], [-1.259, 4.451, -3.147], [-2.518, 7.121, -3.147], [-3.777, 4.451, -3.147], [-5.036, 10.682, -3.147], [-6.294, 8.011, -3.147], [0.0, 3.561, -3.147], [1.259, 4.451, -3.147], [-3.777, 8.902, -1.888], [-5.036, 6.231, -1.888], [-1.259, 5.341, -1.888], [-2.518, 2.67, -1.888], [-3.777, 5.341, -1.888], [-2.518, 6.231, -1.888], [1.259, 1.78, -1.888], [-5.036, 9.792, -1.888], [-1.259, 1.78, -1.888], [0.0, 2.67, -1.888], [-5.036, 7.121, -0.629], [-3.777, 8.011, -0.629], [-2.518, 3.561, -0.629], [-1.259, 4.451, -0.629], [-2.518, 7.121, -0.629], [-3.777, 4.451, -0.629], [-7.553, 7.121, -0.629], [-6.294, 8.011, -0.629], [0.0, 3.561, -0.629], [1.259, 4.451, -0.629], [-3.777, 8.902, 0.629], [-5.036, 6.231, 0.629], [-1.259, 5.341, 0.629], [-2.518, 2.67, 0.629], [-3.777, 5.341, 0.629], [-2.518, 6.231, 0.629], [1.259, 1.78, 0.629], [-5.036, 9.792, 0.629], [-1.259, 1.78, 0.629], [0.0, 2.67, 0.629], [-5.036, 7.121, 1.888], [-3.777, 8.011, 1.888], [-2.518, 3.561, 1.888], [-1.259, 4.451, 1.888], [-2.518, 7.121, 1.888], [-3.777, 4.451, 1.888], [-5.036, 10.682, 1.888], [-6.294, 8.011, 1.888], [0.0, 3.561, 1.888], [1.259, 4.451, 1.888], [-3.777, 8.902, 3.147], [-5.036, 6.231, 3.147], [-1.259, 5.341, 3.147], [-2.518, 2.67, 3.147], [-3.777, 5.341, 3.147], [-2.518, 6.231, 3.147], [-6.294, 8.902, 3.147], [-5.036, 9.792, 3.147], [-1.259, 1.78, 3.147], [0.0, 2.67, 3.147], [-3.764, 4.447, 4.402], [-2.511, 7.126, 4.404], [-5.028, 7.129, 4.399], [-3.771, 8.02, 4.406], [-2.51, 3.554, 4.403], [-6.291, 8.015, 4.404], [-1.26, 4.452, 4.406], [2.519, 3.566, 4.406], [-0.001, 3.565, 4.41], [1.26, 4.45, 4.409], [-3.764, 5.335, 5.653], [1.261, 1.782, 5.655], [-5.016, 6.227, 5.648], [-2.515, 6.23, 5.656], [-1.25, 5.34, 5.662], [-3.771, 8.913, 5.659], [-2.509, 2.663, 5.66], [-5.034, 9.794, 5.662], [0.001, 2.665, 5.668], [-1.256, 1.773, 5.675], [-5.019, 7.127, 6.902], [-6.282, 7.982, 6.912], [-2.523, 7.161, 6.907], [-3.777, 8.038, 6.917], [-3.768, 4.441, 6.923], [-2.508, 3.57, 6.916], [0.002, 0.018, 6.93], [-1.254, 4.42, 6.956], [0.008, 3.548, 6.947], [1.258, 4.438, 6.958], [-1.258, 5.422, 8.071], [-3.768, 5.383, 8.085], [-2.503, 6.219, 8.108], [-6.253, 8.898, 8.115], [-2.544, 2.638, 8.125], [-5.074, 9.76, 8.153], [-5.033, 6.225, 8.176], [0.025, 2.588, 8.173], [-3.805, 8.953, 8.183], [-1.273, 1.809, 8.215], [-4.785, 7.883, 9.54], [1.141, 3.188, 9.694], [-1.129, 6.461, 9.746], [-3.712, 6.177, 9.788], [-1.38, 1.733, 10.267], [-1.296, 4.273, 10.905], [-6.787, 7.81, 11.055], [-2.588, 8.033, 11.182], [0.898, 3.164, 12.07], [-0.698, 6.544, 12.219], [-4.748, 6.812, 12.178], [-2.855, 5.444, 13.399], [-1.142, 1.946, 13.331], [-4.556, 9.138, 13.391], [-3.174, 3.069, 14.518], [0.982, 3.199, 14.489], [-4.87, 6.694, 14.51], [-1.054, 4.32, 15.682], [-6.882, 7.953, 15.62], [-2.667, 7.816, 15.64]]}, "structure_relaxed_in_r2scan": {"lattice_angstrom": [[2.518, 3.561, 0.0], [-7.553, 7.121, 0.0], [-3.765, 2.066, 29.185]], "species": ["Mn", "Mn", "Mn", "Sb", "Sb", "Sb", "Mn", "Mn", "Mn", "Mn", "Mn", "C", "C", "C", "C", "C", "C", "C", "C", "C", "C", "C", "C", "C", "C", "C", "C", "C", "C", "C", "C", "C", "C", "C", "C", "C", "C", "C", "C", "C", "C", "C", "C", "C", "C", "C", "C", "C", "C", "C", "C", "C", "C", "C", "C", "C", "C", "C", "C", "C", "C", "C", "C", "C", "C", "C", "C", "C", "C", "C", "C", "C", "C", "C", "C", "C", "C", "C", "C", "C", "C", "C", "C", "C", "C", "C", "C", "C", "C", "C", "C", "C", "C", "C", "C", "C", "C", "C", "C", "C", "C", "C", "C", "C", "C", "C", "C", "C", "C", "C", "C", "C", "C", "C", "C", "C", "C", "C", "C", "C", "C", "C", "C", "C", "C", "C", "C", "C", "C", "C", "C", "C", "C", "C", "C", "C", "C", "C", "C", "C", "C", "Mn", "Mn", "Mn", "Mn", "Mn", "Sb", "Sb", "Sb", "Mn", "Mn", "Mn", "Sb", "Sb", "Sb", "Mn", "Mn", "Mn", "Sb", "Sb", "Sb"], "cartesian_positions_angstrom": [[-1.346, 4.705, -11.242], [-2.925, 8.423, -11.256], [0.495, 1.059, -11.174], [-3.442, 3.502, -10.096], [0.688, 3.585, -9.992], [-4.91, 7.024, -9.716], [-4.821, 9.454, -8.92], [-2.612, 5.643, -8.72], [-5.081, 4.781, -8.45], [0.083, 1.258, -8.452], [-1.397, 3.6, -8.323], [-5.021, 9.787, -6.889], [1.256, 1.859, -6.89], [-2.485, 2.624, -6.897], [-1.256, 5.353, -6.95], [-1.227, 1.806, -6.856], [-3.768, 8.937, -6.86], [-0.018, 2.649, -6.836], [-3.788, 5.367, -6.855], [-2.517, 6.204, -6.858], [-5.039, 6.13, -6.807], [0.011, 0.018, -5.675], [-5.038, 7.152, -5.696], [-6.291, 8.021, -5.684], [1.265, 4.429, -5.664], [-3.782, 7.991, -5.674], [-2.51, 3.551, -5.667], [-2.517, 7.125, -5.668], [-3.767, 4.414, -5.671], [-1.261, 4.451, -5.668], [-0.001, 3.594, -5.657], [-5.027, 9.792, -4.407], [1.266, 1.786, -4.407], [-3.776, 8.898, -4.408], [-5.036, 6.223, -4.412], [-3.772, 5.337, -4.41], [-1.255, 1.781, -4.402], [-1.258, 5.344, -4.406], [0.003, 2.67, -4.4], [-2.513, 2.666, -4.402], [-2.516, 6.227, -4.401], [-5.036, 7.121, -3.147], [-3.777, 8.011, -3.147], [-2.518, 3.561, -3.147], [-1.259, 4.451, -3.147], [-2.518, 7.121, -3.147], [-3.777, 4.451, -3.147], [-5.036, 10.682, -3.147], [-6.294, 8.011, -3.147], [0.0, 3.561, -3.147], [1.259, 4.451, -3.147], [-3.777, 8.902, -1.888], [-5.036, 6.231, -1.888], [-1.259, 5.341, -1.888], [-2.518, 2.67, -1.888], [-3.777, 5.341, -1.888], [-2.518, 6.231, -1.888], [1.259, 1.78, -1.888], [-5.036, 9.792, -1.888], [-1.259, 1.78, -1.888], [0.0, 2.67, -1.888], [-5.036, 7.121, -0.629], [-3.777, 8.011, -0.629], [-2.518, 3.561, -0.629], [-1.259, 4.451, -0.629], [-2.518, 7.121, -0.629], [-3.777, 4.451, -0.629], [-7.553, 7.121, -0.629], [-6.294, 8.011, -0.629], [0.0, 3.561, -0.629], [1.259, 4.451, -0.629], [-3.777, 8.902, 0.629], [-5.036, 6.231, 0.629], [-1.259, 5.341, 0.629], [-2.518, 2.67, 0.629], [-3.777, 5.341, 0.629], [-2.518, 6.231, 0.629], [1.259, 1.78, 0.629], [-5.036, 9.792, 0.629], [-1.259, 1.78, 0.629], [0.0, 2.67, 0.629], [-5.036, 7.121, 1.888], [-3.777, 8.011, 1.888], [-2.518, 3.561, 1.888], [-1.259, 4.451, 1.888], [-2.518, 7.121, 1.888], [-3.777, 4.451, 1.888], [-5.036, 10.682, 1.888], [-6.294, 8.011, 1.888], [0.0, 3.561, 1.888], [1.259, 4.451, 1.888], [-3.777, 8.902, 3.147], [-5.036, 6.231, 3.147], [-1.259, 5.341, 3.147], [-2.518, 2.67, 3.147], [-3.777, 5.341, 3.147], [-2.518, 6.231, 3.147], [-6.294, 8.902, 3.147], [-5.036, 9.792, 3.147], [-1.259, 1.78, 3.147], [0.0, 2.67, 3.147], [-3.773, 4.445, 4.404], [-2.519, 7.121, 4.409], [-5.034, 7.12, 4.406], [-3.778, 8.011, 4.402], [-2.516, 3.556, 4.408], [-6.297, 8.006, 4.401], [-1.26, 4.446, 4.408], [2.512, 3.559, 4.404], [0.0, 3.562, 4.407], [1.258, 4.451, 4.407], [-3.779, 5.342, 5.658], [1.253, 1.776, 5.655], [-5.038, 6.224, 5.663], [-2.523, 6.23, 5.668], [-1.259, 5.344, 5.667], [-3.784, 8.903, 5.656], [-2.521, 2.669, 5.668], [-5.042, 9.786, 5.658], [-0.009, 2.662, 5.664], [-1.269, 1.778, 5.667], [-5.03, 7.12, 6.923], [-6.294, 7.972, 6.912], [-2.528, 7.156, 6.928], [-3.782, 8.023, 6.922], [-3.776, 4.442, 6.924], [-2.508, 3.58, 6.932], [-0.008, 0.019, 6.918], [-1.256, 4.422, 6.956], [-0.002, 3.554, 6.94], [1.25, 4.434, 6.937], [-1.249, 5.442, 8.068], [-3.774, 5.367, 8.113], [-2.501, 6.201, 8.111], [-6.274, 8.917, 8.091], [-2.522, 2.635, 8.118], [-5.07, 9.764, 8.112], [-5.035, 6.218, 8.204], [0.007, 2.591, 8.145], [-3.808, 8.951, 8.15], [-1.27, 1.785, 8.153], [-4.894, 7.974, 9.57], [1.168, 3.189, 9.709], [-1.19, 6.794, 9.706], [-3.662, 5.939, 9.972], [-1.462, 2.104, 10.198], [-1.368, 4.542, 10.934], [-6.98, 7.923, 11.199], [-2.843, 8.078, 11.323], [0.771, 3.308, 12.381], [-0.852, 6.71, 12.464], [-4.937, 6.865, 12.474], [-2.973, 5.559, 13.878], [-1.301, 2.068, 13.794], [-4.656, 9.233, 13.868], [-3.325, 3.192, 15.192], [0.822, 3.286, 15.161], [-5.021, 6.798, 15.188], [-1.208, 4.399, 16.537], [-7.074, 8.048, 16.48], [-2.862, 7.943, 16.515]]}}], "notes_on_the_results": {"notes": ["the relaxation of cell 1 stopped before it had settled, so those values aren't a fully relaxed interface's", "the search could add or remove atoms at the chemical potentials given, as if from a reservoir, and the interface energy includes what that gained; had the two crystals been their only source, with pure elements left over, the same cells would give 4.76 J/m², or less if those elements reacted in turn", "the learned potential has this contact's own cell up to 19% from r²SCAN's, so its choice of cells, and the strain energy that the interface energy rests on, are less sure"]}, "run_times": ["structure search with the learned potential PET-MAD, 2 runs (102 to 161 atoms): 758 to 1,023 s each on 16 vCPUs (AMD EPYC).", "r²SCAN relaxation in our DFT code (161 atoms): 3,456 s on 16 vCPUs (Intel Xeon).", "r²SCAN single point in our DFT code (161 atoms): 1,827 s on 16 vCPUs (Intel Xeon)."]}